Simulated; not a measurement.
{"material": "amorphous Zn₄₈Sn₃₅Ga₁₇ oxide", "nominal_atomic_percent": {"Ga": 6.98, "O": 58.93, "Sn": 14.37, "Zn": 19.71}, "how_its_cells_were_made": "The learned potential PET-MAD-S 1.6 cooled 6 melts of about 100 atoms (starting temperature 3300 to 3700 K) at 73 to 82 K/ps, with its pressure corrected to DFT's, to 45% of their starting temperature, and then to 300 K in a few ps. VASP, in r²SCAN+rVV10 without spin, then relaxed each glass's atoms and volume at 0 K. Springs kept the hot anions from pairing. So fast a quench leaves more disorder than a real glass has, and the composition may really crystallise or unmix.", "cells": 6, "density": {"method": "The volume that VASP's r²SCAN+rVV10 gave after the learned potential's quench.", "known_error": "It was 4% from the measured density (root mean square) in 45 oxide glasses and dense films.", "g_per_cm3": 5.97}, "thermal_conductivity": {"method": "Calculated by the harmonic theory of Allen and Feldman, in r²SCAN+rVV10 without spin, by our plane-wave PAW DFT code. That relaxed each cell's atoms again at its volume, to 0.003 eV/Å, and found its force constants by perturbation theory, at 500 eV and Γ. They were interpolated to 4×4×4 wavevectors, with the long-ranged forces of the Born charges. A mode's diffusivity sums its couplings to the others by the heat flux, and we gave that sum's delta function a Gaussian's standard deviation of 0.98 to 1.1 meV, which is four spacings of the lower half of the modes. The modes have Bose–Einstein statistics, and the structure is frozen at every temperature. Anharmonicity, the long free paths of sound waves, any electrons' heat and a film's interfaces are left out.", "known_error": "It usually reads low, and it failed its check on films. For about 55 bulk oxide glasses at room temperature, it gave a median 0.8 of the measured value, and 0.65 to 1.1 for eight in ten. About a quarter of those were measured as diffusivities, which we multiplied by our own heat capacities. For 19 oxide and nitride films the median was 0.8 too, but that range was 0.5 to 1.6, and it predicted the changes between one laboratory's films no better than assuming none. In–Zn and In–Ga–Zn oxides read 0.45 to 0.75, and no oxide of Hf or Zr could be checked. Other temperatures are nearly unchecked, and the cold values can be much lower still, as Si₃N₄'s was at 100 K.", "numerical_tests": "In tests on three to fourteen oxide cells each, other k-points, a higher cutoff or HSE06 moved the value at 300 K by under 2%. Twice the atoms moved Al₂O₃'s by 2%, and SiO₂'s by −1 ± 8%. VASP's force constants, with our own sum, agreed within 3% in two cells.", "cautions": ["Some of these results are doubtful; see the notes after them."], "at_300_k_w_per_m_k": 0.801, "its_standard_error_over_the_cells": 0.01, "by_cell_at_300_k_w_per_m_k": {"1": 0.794, "2": 0.841, "3": 0.82, "4": 0.763, "5": 0.769, "6": 0.815}, "thermal_diffusivity_at_300_k_mm2_per_s": 0.308, "by_temperature_w_per_m_k": {"100 K": 0.46, "150 K": 0.598, "200 K": 0.692, "250 K": 0.756, "300 K": 0.801, "400 K": 0.855, "500 K": 0.885, "600 K": 0.903}, "notes_on_the_results": {"cautions": ["In cell 2, the Bragg reflections are near or over our limit for a glass, so there may be some crystalline order.", "In cell 5, some interpolated modes away from Γ are imaginary, and are left out."]}}, "minimum_thermal_conductivity": {"method": "Cahill and Pohl's formula, for comparison, with the speeds of sound from Voigt's averages of VASP's r²SCAN+rVV10 elastic constants. For those a learned potential proposed how the ions follow a strain.", "known_error": "For about 75 oxides and nitrides, the value at 300 K was a median 1.0 times the measured one, and 0.7 to 1.6 for eight in ten. Such cells' Young's moduli average about a fifth under the measured ones, so the speeds are probably a tenth low.", "longitudinal_and_transverse_speeds_km_per_s": [5.13, 2.58], "at_300_k_w_per_m_k": 0.96, "at_high_temperature_w_per_m_k": 1.1}, "thermodynamics": {"method": "Our harmonic sums over the same r²SCAN+rVV10 modes of our DFT code, at constant volume.", "known_error": "They weren't checked against measurements. They leave out anharmonicity, expansion, the glass transition and the configurational entropy.", "heat_capacity_j_per_g_k": {"100 K": 0.194, "150 K": 0.282, "200 K": 0.349, "250 K": 0.399, "300 K": 0.435, "400 K": 0.482, "500 K": 0.508, "600 K": 0.523}, "vibrational_entropy_at_300_k_j_per_k_and_mole_of_atoms": 21.3, "zero_point_energy_mev_per_atom": 64.6}, "vibrations": {"method": "Our sums over the same harmonic r²SCAN+rVV10 modes and Allen–Feldman diffusivities of our DFT code, with the cells pooled. A participation ratio is 1 where all atoms share a mode's energy equally.", "known_error": "They weren't checked against measurements. In four cells of various glasses, VASP's wavenumbers agreed within about 5 cm⁻¹ (root mean square). So small a cell describes the lowest band poorly, and overstates a localised mode's participation ratio.", "columns": ["per cent of the modes", "their mean diffusivity in mm²/s", "per cent of the conductivity at 300 K", "their mean participation ratio at Γ", "per cent of the infrared intensity at Γ, by the Born charges of every cell"], "by_wavenumber_per_cm": {"0 to 50": [1.7, 0.94, 6.8, 0.19, 0.3], "50 to 100": [8.7, 0.46, 16.7, 0.28, 1.3], "100 to 150": [12.0, 0.403, 19.7, 0.33, 2.1], "150 to 200": [10.0, 0.374, 14.8, 0.39, 3.8], "200 to 250": [9.0, 0.314, 10.7, 0.4, 5.4], "250 to 300": [7.6, 0.235, 6.5, 0.36, 6.3], "300 to 350": [6.6, 0.185, 4.2, 0.33, 8.4], "350 to 400": [5.2, 0.178, 3.0, 0.23, 10.5], "400 to 450": [5.5, 0.196, 3.2, 0.21, 13.3], "450 to 500": [5.9, 0.236, 3.9, 0.25, 14.2], "500 to 550": [6.0, 0.223, 3.4, 0.23, 10.1], "550 to 600": [5.6, 0.201, 2.6, 0.21, 7.9], "600 to 650": [5.2, 0.186, 2.0, 0.18, 6.7], "650 to 700": [4.9, 0.159, 1.5, 0.16, 4.9], "700 to 750": [3.9, 0.108, 0.7, 0.1, 3.1], "750 to 800": [1.9, 0.042, 0.1, 0.05, 1.4], "800 to 850": [0.2, 0.009, 0.0, 0.02, 0.1], "850 to 900": [0.1, 0.01, 0.0, 0.01, 0.1]}}, "dielectric_response": {"method": "Perturbation theory in r²SCAN+rVV10 by our DFT code, on a shifted 2×2×2 mesh, with the ions' part from the harmonic modes at Γ. One soft mode can dominate that part in a cell, so these are medians over every cell.", "known_error": "These weren't themselves checked against measurements. In 356 oxide cells both constants were a median 2% above those of a method in VASP, whose static constant erred by about 25% against measured oxides. That one was 1.6 to 1.8 times too high for five of nine films with much La or Zr, and only 0.4 to 0.6 of the four highest measured constants, those of Nb₂O₅, SrTa₂O₆, LaLuO₃ and a bismuth borate.", "electronic_dielectric_constant": 4.09, "static_dielectric_constant": 14.9, "mean_born_charges_e": {"Ga": 2.94, "O": -2.04, "Sn": 3.94, "Zn": 2.17}}, "run_times": ["r²SCAN+rVV10 relaxation, perturbation theory with a field and Allen–Feldman sums in our DFT code, 6 runs (95 to 102 atoms): 597 to 783 s each on 16 vCPUs (AMD EPYC)."]}